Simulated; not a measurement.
{"formula": "AgPbInF6", "space_group": "P4_2nm", "property": "refractive index and optical absorption", "method": {"name": "r²SCAN by independent particles, moved to HSE06's gap, without excitons, local fields, phonons or spin–orbit coupling", "program": "dft", "known_error": "In our tests on 54 crystals with direct gaps over 1.2 eV, it missed the refractive index measured below the gap by 3% on average, while Abbe numbers were about a quarter too high, and absorption near the edge was often only half the measured."}, "notes": ["If p, d or f levels of Pb form a band edge, spin–orbit coupling mixes them, which can brighten a weak or forbidden transition, though not one that parity forbids.", "The onsets share the error of HSE06's gap. In our tests on ten halides of Tl or Pb, HSE06 without spin–orbit coupling missed the measured gap by 0.3 eV on average, either way.", "In our tests on five halides of Tl or Pb, HSE06's gap with the coupling was 0.4 to 1.0 eV narrower than the measured one.", "The remaining notes are on the crystal's structure and ground state.", "r²SCAN puts Cu's and Ag's filled d levels too high, so such a compound's gap is typically 1 to 2 eV too narrow, and can close.", "With spin–orbit coupling a gap in r²SCAN is usually too narrow, so it needn't be nearer the real one than the gap without."], "caution": "Some of these results are doubtful; see the notes after them.", "structure": {"cell": {"a": 5.33, "c": 10.932}, "sites": [["Ag", "2a", 0, 0, 0], ["Pb", "2a", 0, 0, 0.3293], ["In", "2a", 0, 0, 0.6649], ["F", "4c", 0.1841, 0.1841, 0.5225], ["F", "4c", 0.1823, 0.1823, 0.8085], ["F", "4c", 0.2227, 0.2227, 0.1697]], "relaxed_in": "r²SCAN", "starting_structure": "a calculated one from the Alexandria database"}, "values": {"refractive_index_at_long_wavelengths": 1.61, "electronic_permittivity": 2.58, "refractive_index_at_589_nm": 1.63, "refractive_index_at_589_nm_by_polarisation": {"across c": 1.62, "along c": 1.65}, "birefringence_at_long_wavelengths": 0.031, "birefringence_at_589_nm": 0.033, "abbe_number": 40, "onset_of_direct_absorption_at_1_per_μm_eV": 5.04, "onset_above_band_gap_eV": 0.21, "onset_of_direct_absorption_at_10_per_μm_eV": 5.13, "direct_absorption_at_589_nm_per_μm": 0, "efficiency_of_an_ideal_solar_cell_0.5_μm_thick_by_direct_absorption_percent": 0.0}, "ground_state": {"method": "r²SCAN", "program": "dft", "energy_above_hull_meV_per_atom": 48, "magnetic_order": "none"}, "notes_on_the_results": {"notes": ["Every transition is moved up by 1.46 eV, which makes the least direct gap 5.01 eV, as in HSE06. The band gap in HSE06 is 4.83 eV, and without phonons nothing is absorbed between the two.", "The transition across r²SCAN's least direct gap, at Γ, is forbidden or nearly so: its Kane energy 2|p|²/m is under 0.01 eV. The first transition at that point whose mean Kane energy is 1 eV or more lies 1.49 eV higher.", "The polarisations' onsets lie close together: their spread, from where one reaches 1 per μm to where all do, is 0.03 eV.", "Up to 12 eV, the mean ε₂, smoothed by 0.1 eV, has peaks of 0.63 at 5.4 eV, 3.2 at 6.7 eV, 2.7 at 8.4 eV and 2.4 at 10.1 eV.", "Spin–orbit coupling, which is left out, narrows the least direct gap by 0.26 eV, and may move the onsets by as much."]}, "run_times": {"this_property": ["HSE06 single point with band energies (18 atoms, 16 k-points, bands at 5 k-points): 36 s on 16 vCPUs (Intel Xeon).", "r²SCAN single point with independent-particle optics (18 atoms, 64 k-points, 151 bands, k·p interpolation between the k-points): 76 s on 4 vCPUs (Intel Xeon).", "r²SCAN single point with independent-particle optics (18 atoms, 64 k-points, 1 k-point for the optics, 35 empty bands): 36 s on 4 vCPUs (Intel Xeon).", "Together these used 17 vCPU-minutes."]}}